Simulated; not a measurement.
{"formula": "Hg2Mo2O7", "space_group": "P-1", "property": "elastic stiffness", "method": {"name": "r²SCAN, from the stresses under strains of about 1% with the atoms relaxed, at 0 K", "program": "dft", "known_error": "In our tests of r²SCAN on semiconductors and insulators without moments, the bulk modulus was typically 6% from the measured one (167 crystals), and the shear modulus 4%, mostly too high (57)."}, "notes": ["The constants are the independent ones, in Voigt's notation, with x along a and y in the plane of a and b.", "The first three moduli are a polycrystal's, as Hill's means of Reuss's and Voigt's bounds, and they give the sound speeds and the Debye temperature. The hydrostatic bulk modulus is a single crystal's, in the limit of zero pressure. The minimum conductivity is Cahill's estimate of what vibrations alone would carry in the same solid fully disordered, at high temperature, and isn't the crystal's.", "An elastically stable crystal can still have unstable vibrations.", "The values leave out spin–orbit coupling.", "The remaining notes are on the crystal's structure and ground state.", "The gap in r²SCAN is typically 20 to 30% too narrow, by our tests."], "caution": "Some of these results are doubtful; see the notes after them.", "structure": {"cell": {"a": 7.075, "b": 7.173, "c": 8.173, "alpha": 64.68, "beta": 66.87, "gamma": 67.11}, "sites": [["Hg", "2i", 0.1259, 0.3249, 0.3792], ["Hg", "2i", 0.3172, 0.173, 0.6335], ["Mo", "2i", 0.2004, 0.6219, 0.8787], ["Mo", "2i", 0.3098, 0.8728, 0.1367], ["O", "2i", 0.0344, 0.5, 0.8364], ["O", "2i", 0.0963, 0.0955, 0.1646], ["O", "2i", 0.2031, 0.7855, 0.0094], ["O", "2i", 0.2685, 0.6836, 0.3548], ["O", "2i", 0.3234, 0.7524, 0.6536], ["O", "2i", 0.3991, 0.3923, 0.9458], ["O", "2i", 0.4692, 0.0455, 0.8487]], "relaxed_in": "r²SCAN", "starting_structure": "a calculated one from the Materials Project"}, "values": {"bulk_modulus_GPa": 45.2, "shear_modulus_GPa": 26.7, "young_modulus_GPa": 66.8, "poisson_ratio": 0.25, "elastically_stable": true, "elastic_constants_GPa": {"C11": 123, "C12": 24.3, "C13": 63.2, "C22": 79.5, "C23": 8.3, "C33": 87.9, "C44": 12.1, "C55": 57.7, "C66": 30.0, "C14": -11.7, "C15": 28.7, "C16": 2.4, "C24": -7.7, "C25": -6.3, "C26": 12.7, "C34": -5.6, "C35": 39.1, "C36": -2.4, "C45": -4.2, "C46": 0.0, "C56": -3.2}, "density_g_per_cm3": 7.05, "hydrostatic_bulk_modulus_GPa": 36.9, "bulk_modulus_bounds_GPa": [36.9, 53.6], "shear_modulus_bounds_GPa": [20.4, 33.0], "universal_anisotropy_index": 3.5, "bulk_over_shear_modulus": 1.7, "young_moduli_along_x_y_z_GPa": [70.2, 64.3, 43.5], "linear_compressibilities_along_x_y_z_per_TPa": [2.41, 12.0, 12.7], "longitudinal_sound_speed_km_per_s": 3.39, "transverse_sound_speed_km_per_s": 1.95, "mean_sound_speed_km_per_s": 2.16, "debye_temperature_K": 260, "minimum_lattice_thermal_conductivity_W_per_m_K": 0.66}, "ground_state": {"method": "r²SCAN", "program": "dft", "energy_above_hull_meV_per_atom": 0, "magnetic_order": "none"}, "notes_on_the_results": {"notes": ["The crystal is so anisotropic that its polycrystal's moduli are only a rough guide."]}, "run_times": {"this_property": ["r²SCAN relaxation in a fixed cell for the elastic constants, 13 runs (22 atoms, 60 k-points): from 19 s (4 steps) to 34 s (7 steps) on 16 vCPUs (AMD EPYC), summing to 6.3 min."]}}